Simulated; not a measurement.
{"series": "Monolayers with Ca on the site of an anion", "what_changes": "the host", "about": "These values are gathered from the members' own records, and the series may have further members that aren't given here. A pair of members is compared in the methods that have both. The methods disagree on it if two put it in opposite orders, each by more than any stated margin, and it's otherwise too close to tell if one is within that margin. Signs are counted likewise. A percentage is null where the mean size is within the margin. Agreement between methods doesn't show that they're right.", "quantities": [{"quantity": "the neutral defect's formation energy, with every element from its own phase, in eV", "methods_and_checks": ["Plane-wave DFT, of single defects or pairs in free-standing monolayers, in cells of 72 to 252 sites at Γ, with no spin–orbit coupling. Each charge's lowest shape and spin was searched for, and charged cells are corrected to a lone defect. HSE06, r²SCAN+rVV10 and rev-vdW-DF2 are relaxed on their own lattices. The screened hybrid, whose exact exchange follows the sheet's screening, is a single point on HSE06's structure. X_Y is X on a site of Y, v a vacancy, ad an adatom and i an interstitial. The levels missed their lab check, by about 15% of the gap against 12 that were measured on substrates, and ordered those no better than chance. HSE06's type of doping was right in 24 of 26 cases. No formation energy was checked against a measurement."], "members": [{"member": "Ca_S in MoS₂", "HSE06": 0.96, "r²SCAN+rVV10": 0.92, "rev-vdW-DF2": 1.1}, {"member": "Ca_S in WS₂", "HSE06": 1.8, "r²SCAN+rVV10": 1.64, "rev-vdW-DF2": 1.73}, {"member": "Ca_Se in WSe₂", "HSE06": 1.82, "r²SCAN+rVV10": 1.61, "rev-vdW-DF2": 1.66}, {"member": "Ca_Se in MoSe₂", "HSE06": 1.11, "r²SCAN+rVV10": 1.03, "rev-vdW-DF2": 1.16}, {"member": "Ca_Te in MoTe₂", "HSE06": 0.85, "r²SCAN+rVV10": 0.77, "rev-vdW-DF2": 0.92}, {"member": "Ca_N in h-BN", "note": "At the charge 0, r²SCAN+rVV10 has another shape or spin than HSE06, and rev-vdW-DF2 starts from that. The defect bends or strains the whole cell, so its energies depend on the cell's size, and a substrate would change them.", "HSE06": 8.82, "r²SCAN+rVV10": 8.61, "rev-vdW-DF2": 8.27}], "agreement": {"margin": 0.1, "all methods": {"on_each_member's_sign": {"agree": 6, "disagree": 0}, "on_each_pair's_order": {"agree": 13, "disagree": 0, "too_close_to_tell": 2}}, "r²SCAN+rVV10 against HSE06": {"on_each_member's_sign": {"agree": 6, "disagree": 0}, "on_each_pair's_order": {"agree": 14, "disagree": 0, "too_close_to_tell": 1}, "mean_difference": -0.13, "mean_absolute_difference_as_percent_of_the_mean_size": 5.1, "mean_absolute_difference_in_changes_between_members_as_percent_of_their_mean_size": 3.1}, "rev-vdW-DF2 against HSE06": {"on_each_member's_sign": {"agree": 6, "disagree": 0}, "on_each_pair's_order": {"agree": 13, "disagree": 0, "too_close_to_tell": 2}, "mean_difference": -0.0867, "mean_absolute_difference_as_percent_of_the_mean_size": 6.8, "mean_absolute_difference_in_changes_between_members_as_percent_of_their_mean_size": 9.9}}}, {"quantity": "the (+1/0) level, in eV above the middle of each method's own gap", "methods_and_checks": ["Plane-wave DFT, of single defects or pairs in free-standing monolayers, in cells of 72 to 252 sites at Γ, with no spin–orbit coupling. Each charge's lowest shape and spin was searched for, and charged cells are corrected to a lone defect. HSE06, r²SCAN+rVV10 and rev-vdW-DF2 are relaxed on their own lattices. The screened hybrid, whose exact exchange follows the sheet's screening, is a single point on HSE06's structure. X_Y is X on a site of Y, v a vacancy, ad an adatom and i an interstitial. The levels missed their lab check, by about 15% of the gap against 12 that were measured on substrates, and ordered those no better than chance. HSE06's type of doping was right in 24 of 26 cases. No formation energy was checked against a measurement."], "members": [{"member": "Ca_S in MoS₂", "note": "HSE06's gap is 2.22 eV.", "HSE06": -0.42, "screened hybrid": -0.39, "r²SCAN+rVV10": -0.4, "rev-vdW-DF2": -0.35}, {"member": "Ca_S in WS₂", "note": "HSE06's gap is 2.36 eV.", "HSE06": -0.37, "screened hybrid": -0.37, "r²SCAN+rVV10": -0.36, "rev-vdW-DF2": -0.35}, {"member": "Ca_Se in WSe₂", "note": "HSE06's gap is 2.08 eV.", "HSE06": -0.43, "screened hybrid": -0.43, "r²SCAN+rVV10": -0.41, "rev-vdW-DF2": -0.36}, {"member": "Ca_Se in MoSe₂", "note": "HSE06's gap is 1.98 eV.", "HSE06": -0.51, "screened hybrid": -0.46, "r²SCAN+rVV10": -0.45, "rev-vdW-DF2": -0.38}, {"member": "Ca_Te in MoTe₂", "note": "HSE06's gap is 1.57 eV.", "HSE06": -0.5, "screened hybrid": -0.43, "r²SCAN+rVV10": -0.43, "rev-vdW-DF2": -0.31}, {"member": "Ca_N in h-BN", "note": "HSE06's gap is 5.67 eV. At the charge 0, r²SCAN+rVV10 has another shape or spin than HSE06, and rev-vdW-DF2 starts from that.", "HSE06": -0.66, "screened hybrid": -0.47, "r²SCAN+rVV10": -1.07, "rev-vdW-DF2": -0.74}], "agreement": {"margin": 0.1, "all methods": {"on_each_member's_sign": {"agree": 6, "disagree": 0}, "on_each_pair's_order": {"agree": 0, "disagree": 0, "too_close_to_tell": 15}}, "screened hybrid against HSE06": {"on_each_member's_sign": {"agree": 6, "disagree": 0}, "on_each_pair's_order": {"agree": 0, "disagree": 0, "too_close_to_tell": 15}, "mean_difference": 0.0567, "mean_absolute_difference_as_percent_of_the_mean_size": 11.8, "mean_absolute_difference_in_changes_between_members_as_percent_of_their_mean_size": 65.9}, "r²SCAN+rVV10 against HSE06": {"on_each_member's_sign": {"agree": 6, "disagree": 0}, "on_each_pair's_order": {"agree": 5, "disagree": 0, "too_close_to_tell": 10}, "mean_difference": -0.0383, "mean_absolute_difference_as_percent_of_the_mean_size": 20.4, "mean_absolute_difference_in_changes_between_members_as_percent_of_their_mean_size": 142.5}, "rev-vdW-DF2 against HSE06": {"on_each_member's_sign": {"agree": 6, "disagree": 0}, "on_each_pair's_order": {"agree": 5, "disagree": 0, "too_close_to_tell": 10}, "mean_difference": 0.0667, "mean_absolute_difference_as_percent_of_the_mean_size": 19.4, "mean_absolute_difference_in_changes_between_members_as_percent_of_their_mean_size": 93.9}}}, {"quantity": "the (0/-1) level, in eV above the middle of each method's own gap", "methods_and_checks": ["Plane-wave DFT, of single defects or pairs in free-standing monolayers, in cells of 72 to 252 sites at Γ, with no spin–orbit coupling. Each charge's lowest shape and spin was searched for, and charged cells are corrected to a lone defect. HSE06, r²SCAN+rVV10 and rev-vdW-DF2 are relaxed on their own lattices. The screened hybrid, whose exact exchange follows the sheet's screening, is a single point on HSE06's structure. X_Y is X on a site of Y, v a vacancy, ad an adatom and i an interstitial. The levels missed their lab check, by about 15% of the gap against 12 that were measured on substrates, and ordered those no better than chance. HSE06's type of doping was right in 24 of 26 cases. No formation energy was checked against a measurement."], "members": [{"member": "Ca_S in MoS₂", "note": "HSE06's gap is 2.22 eV.", "HSE06": 0.97, "screened hybrid": 0.99, "r²SCAN+rVV10": 0.91, "rev-vdW-DF2": 0.79}, {"member": "Ca_S in WS₂", "note": "HSE06's gap is 2.36 eV.", "HSE06": 0.97, "screened hybrid": 0.98, "r²SCAN+rVV10": 0.94, "rev-vdW-DF2": 0.8}, {"member": "Ca_Se in WSe₂", "note": "HSE06's gap is 2.08 eV.", "HSE06": 0.81, "screened hybrid": 0.83, "r²SCAN+rVV10": 0.8, "rev-vdW-DF2": 0.67}, {"member": "Ca_Se in MoSe₂", "note": "HSE06's gap is 1.98 eV.", "HSE06": 0.81, "screened hybrid": 0.83, "r²SCAN+rVV10": 0.79, "rev-vdW-DF2": 0.65}, {"member": "Ca_Te in MoTe₂", "note": "HSE06's gap is 1.57 eV.", "HSE06": 0.63, "screened hybrid": 0.66, "r²SCAN+rVV10": 0.61, "rev-vdW-DF2": 0.51}, {"member": "Ca_N in h-BN", "note": "HSE06's gap is 5.67 eV. In HSE06, the screened hybrid, r²SCAN+rVV10, rev-vdW-DF2 and r²SCAN+rVV10 with spin–orbit coupling electrons reach far into the cell's vacuum, so that state may not be bound. At the charge 0, r²SCAN+rVV10 has another shape or spin than HSE06, and rev-vdW-DF2 starts from that. At the charge -1 the same atoms were 1.5 eV lower as another defect, in r²SCAN+rVV10's rough search, which isn't counted.", "HSE06": 2.07, "screened hybrid": 2.41, "r²SCAN+rVV10": 1.83, "rev-vdW-DF2": 1.72}], "agreement": {"margin": 0.1, "all methods": {"on_each_member's_sign": {"agree": 6, "disagree": 0}, "on_each_pair's_order": {"agree": 13, "disagree": 0, "too_close_to_tell": 2}}, "screened hybrid against HSE06": {"on_each_member's_sign": {"agree": 6, "disagree": 0}, "on_each_pair's_order": {"agree": 13, "disagree": 0, "too_close_to_tell": 2}, "mean_difference": 0.0733, "mean_absolute_difference_as_percent_of_the_mean_size": 7.0, "mean_absolute_difference_in_changes_between_members_as_percent_of_their_mean_size": 21.4}, "r²SCAN+rVV10 against HSE06": {"on_each_member's_sign": {"agree": 6, "disagree": 0}, "on_each_pair's_order": {"agree": 13, "disagree": 0, "too_close_to_tell": 2}, "mean_difference": -0.0633, "mean_absolute_difference_as_percent_of_the_mean_size": 6.1, "mean_absolute_difference_in_changes_between_members_as_percent_of_their_mean_size": 16.3}, "rev-vdW-DF2 against HSE06": {"on_each_member's_sign": {"agree": 6, "disagree": 0}, "on_each_pair's_order": {"agree": 13, "disagree": 0, "too_close_to_tell": 2}, "mean_difference": -0.187, "mean_absolute_difference_as_percent_of_the_mean_size": 17.9, "mean_absolute_difference_in_changes_between_members_as_percent_of_their_mean_size": 16.3}}}]}